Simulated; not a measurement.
{"formula": "Pd7CuSb2", "space_group": "I4/mmm", "property": "electric field gradients and quadrupole couplings", "method": {"name": "r²SCAN", "program": "our DFT code", "known_error": "In our tests on 74 crystals, 83 quadrupole couplings of various elements lay typically 10% from the measured ones, and within 25% four times in five, though small ones can be far off."}, "notes": ["The gradients are for atoms at rest. Vzz is the tensor's principal value of largest size. A coupling is the size of eQVzz/h, for the isotope's tabulated quadrupole moment Q (Stone, IAEA, INDC(NDS)-0833, 2021). A site's number counts its element's sites in the structure's order.", "Spin–orbit coupling is left out, which can move the gradients at and beside Sb. In our tests it moved some heavy elements' by next to nothing, and Bi's in Bi₂Se₃ by over half."], "caution": "Some of these results are doubtful; see the notes after them.", "values": {"sites": {"Pd1": {"Vzz_1e21_V_per_m2": -3.53, "asymmetry": 0.0, "isotope": "105Pd", "quadrupole_coupling_size_MHz": 56.4, "highest_NQR_line_MHz": 16.9}, "Pd2": {"Vzz_1e21_V_per_m2": 5.84, "asymmetry": 0.0, "isotope": "105Pd", "quadrupole_coupling_size_MHz": 93.2, "highest_NQR_line_MHz": 28.0}, "Pd3": {"Vzz_1e21_V_per_m2": 4.77, "asymmetry": 0.24, "isotope": "105Pd", "quadrupole_coupling_size_MHz": 76.1, "highest_NQR_line_MHz": 22.6}, "Cu": {"Vzz_1e21_V_per_m2": 0.46, "asymmetry": 0.0, "Vzz_axis": "along c", "isotope": "63Cu", "quadrupole_coupling_size_MHz": 2.43, "highest_NQR_line_MHz": 1.22}, "Sb": {"Vzz_1e21_V_per_m2": -8.54, "asymmetry": 0.0, "isotope": "121Sb", "quadrupole_coupling_size_MHz": 112, "highest_NQR_line_MHz": 33.6}}}, "structure": {"cell": {"a": 3.982, "c": 21.656}, "sites": [["Pd", "2a", 0, 0, 0], ["Pd", "4d", 0, 0.5, 0.25], ["Pd", "8g", 0, 0.5, 0.0863], ["Cu", "2b", 0, 0, 0.5], ["Sb", "4e", 0, 0, 0.1659]], "relaxed_in": "r²SCAN", "starting_structure": "a calculated one from the Alexandria database"}, "ground_state": {"method": "r²SCAN", "program": "our DFT code", "energy_above_hull_meV_per_atom": 86, "magnetic_order": "none"}, "notes_on_the_results": {"notes": ["By Löwdin's projections, Cu's d orbitals hold 9.78 electrons, and dxy + dx²−y² − (dxz + dyz)/2 − dz² is +0.01, with z along the axis of Vzz. These counts move charge from anions to cations, so they compare only between sites with like neighbours, and to about 0.03 electron. A positive imbalance makes Vzz more positive, but uneven p orbitals, which aren't counted, often outweigh it.", "The gradient at Pd1, Pd2 and Pd3 is what is left of large parts that cancel. In our repeats of gradients over 0.3 × 10²¹ V/m² that passed our other checks, our DFT code's and VASP's sizes differed by over a quarter at 3 of 36 sites of Pd and 12 of 55 of Pt.", "At Pd1, Pd2, Pd3 and Sb, a coarser mesh of k-points may change the gradient by up to a quarter, or by 0.04 × 10²¹ V/m² where it is small."]}, "run_times": {"this_property": ["Our DFT code, r²SCAN single point with electric field gradients (10 atoms, 2,304 k-points): 36 s on 16 vCPUs (Intel Xeon).", "Our DFT code, r²SCAN single point with electric field gradients (10 atoms, 1,024 k-points): 68 s on 4 vCPUs (Intel Xeon).", "Our DFT code, r²SCAN single point (10 atoms, 675 k-points): 63 s on 4 vCPUs (Intel Xeon).", "Together these used 18 vCPU-minutes."]}}